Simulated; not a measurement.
{"formula": "Mg8Ir2Bi3", "space_group": "Cmmm", "property": "relaxed structure and formation energy", "method": {"name": "r²SCAN", "program": "dft", "known_error": "On compounds other than oxides and halides in our tests, it missed measured formation enthalpies by 0.06 eV per atom and volumes by 1.6% on average. Its competing phases and elements may have used any of our builds. Put on one zero, their energies agreed within 0.13 meV per atom in nine of ten, but about one magnetic run in fifty ended in another state."}, "notes": ["A learned potential took the relaxation's first steps, and DFT finished it. No distortion of lower symmetry was looked for, except any that an order of spins or orbitals brings, so the crystal may be unstable against one.", "The values with spin–orbit coupling rest on a further run, with no atom moved. All the others leave it out. In our tests on four compounds of Pb, formation energies lay 0.12 eV per atom below measured enthalpies on average without the coupling, and 0.03 below with it.", "The hull is built from a list of measured and predicted phases of these elements, in the same method. Most of those were relaxed by a learned potential and then loosely by DFT, which in a few left the potential's cell as it was.", "In our tests the cohesive energies of 22 transition metals missed by 0.4 eV per atom on average, and a compound carries its elements' errors in proportion.", "Without spin–orbit coupling, which lowers free atoms of Tl, Pb, Bi and Po, the cohesive energy is too high.", "The states at the Fermi level are averaged over about 0.1 eV.", "A label such as Mg1 counts that element's sites, in the structure's order.", "The formation energy is relative to hcp Mg, fcc Ir and rhombohedral Bi.", "Our list of phases has no other structure of this formula, so none was compared."], "values": {"formation_energy_eV_per_atom": -0.22, "energy_above_hull_meV_per_atom": 125, "cohesive_energy_eV_per_atom": 2.9, "band_gap_eV": 0.0, "states_at_fermi_level_per_eV_per_atom": 0.34, "unenhanced_sommerfeld_coefficient_mJ_per_K2_per_mol_of_atoms": 0.79, "density_g_per_cm3": 6.71, "volume_Å3_per_atom": 22.94, "magnetic_order": "none", "formation_energy_with_spin_orbit_eV_per_atom": -0.197, "band_gap_with_spin_orbit_eV": 0.0, "states_at_fermi_level_with_spin_orbit_per_eV_per_atom": 0.41, "dimensions_of_bonding": 3, "is_polar": false, "nearest_neighbours_Å": {"Mg–Ir": 2.67, "Mg–Mg": 2.7, "Mg–Bi": 2.92}, "neighbours": {"Mg1": "5 Mg (1 at 2.70 and 4 at 3.09 Å), 2 Ir at 2.75 Å and 2 Bi at 3.02 Å", "Mg2": "2 Ir at 2.67 Å, 6 Mg (1 at 2.70, 1 at 3.46 and 4 at 3.52 Å) and 4 Bi (2 at 2.92 and 2 at 3.41 Å)", "Mg3": "2 Ir at 2.72 and 2.75 Å, 5 Mg (1 at 2.87, 2 at 3.09 and 2 at 3.52 Å) and 3 Bi (2 at 3.16 and 1 at 3.34 Å)", "Ir": "8 Mg (2 at 2.67, 2 at 2.72 and 4 at 2.75 Å) and 1 Bi at 2.99 Å", "Bi1": "8 Mg (4 at 2.92 and 4 at 3.34 Å) and 2 Ir at 2.99 Å", "Bi2": "8 Mg (2 at 3.02, 4 at 3.16 and 2 at 3.41 Å) and 1 Bi at 3.23 Å"}, "lowest_mixture_of_other_formulas": [{"formula": "Mg3Bi2", "space_group": "Ia-3", "share_of_atoms": 0.577, "formation_energy_eV_per_atom": -0.324, "structure_is_from": "the Materials Project"}, {"formula": "Mg3Ir", "space_group": "P6_3cm", "share_of_atoms": 0.231, "formation_energy_eV_per_atom": -0.35, "structure_is_from": "the Materials Project"}, {"formula": "MgIr", "space_group": "Cmce", "share_of_atoms": 0.192, "formation_energy_eV_per_atom": -0.401, "structure_is_from": "the Materials Project"}], "energy_above_that_mixture_meV_per_atom": 125}, "structure": {"cell": {"a": 9.099, "b": 13.946, "c": 4.701}, "sites": [["Mg", "4i", 0, 0.1826, 0], ["Mg", "4i", 0, 0.376, 0], ["Mg", "8q", 0.214, 0.1497, 0.5], ["Ir", "4j", 0, 0.2856, 0.5], ["Bi", "2c", 0.5, 0, 0.5], ["Bi", "4g", 0.1775, 0, 0]], "relaxed_in": "r²SCAN", "before_relaxation": {"source": "a calculated one from the Alexandria database", "space_group": "Cmmm", "cell": {"a": 8.977, "b": 14.777, "c": 4.657}, "sites": [["Mg", "4i", 0, 0.1769, 0], ["Mg", "4i", 0, 0.3645, 0], ["Mg", "8q", 0.2237, 0.1527, 0.5], ["Ir", "4j", 0, 0.2739, 0.5], ["Bi", "2c", 0.5, 0, 0.5], ["Bi", "4g", 0.1929, 0, 0]]}}, "notes_on_the_results": {"notes": ["No lower state came from starting with parallel or opposed spins."]}, "run_times": {"relaxation_and_ground_state": ["The learned potential PET-MAD, first guess at the structure, which DFT may not use (13 atoms): 15 s on 4 vCPUs (AMD EPYC).", "r²SCAN single point, 7 runs (13 atoms): from 20 s (120 k-points, light settings) to 55 s (120 k-points, spin-polarised, light settings) on 4 vCPUs (Intel Xeon), summing to 3.9 min.", "r²SCAN single point, 4 runs: from 13 s (13 atoms, 288 k-points) to 59 s (26 atoms, 64 k-points, spin-polarised, light settings) on 16 vCPUs (Intel Xeon), summing to 2.2 min.", "r²SCAN relaxation (13 atoms, 120 k-points, 7 steps): 21 s on 16 vCPUs (Intel Xeon).", "r²SCAN single point with band energies (13 atoms, 144 k-points, bands at 144 k-points): 18 s on 16 vCPUs (Intel Xeon).", "r²SCAN single point with density of states (13 atoms, 90 k-points, 720-point k-mesh for the density of states): 18 s on 16 vCPUs (Intel Xeon).", "r²SCAN+SOC single point with density of states (13 atoms, 90 k-points, 720-point k-mesh for the density of states): 67 s on 16 vCPUs (Intel Xeon).", "Together these used 85 vCPU-minutes."]}}